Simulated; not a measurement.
{"formula": "Ni2RhGe", "space_group": "P2_1", "property": "Bader charges", "method": {"name": "r²SCAN, with Bader's analysis of the density", "program": "our DFT code", "known_error": "In our tests on over 100 crystals, our DFT code's and VASP's mean charges of an element differed by 0.01 e in the median, and by about 0.3 e at most, in perchlorates, where our DFT code's match a calculation with all the electrons."}, "notes": ["A Bader charge is not an oxidation state: in a salt it's usually smaller, and in an alloy it also counts how the atoms share the space.", "Our own script averages the atoms' charges, and gives any maximum of the density on a bond between two like atoms of a non-metal or metalloid to those atoms.", "Electrons between the atoms, as in an electride, count as an atom's unless the density has a maximum there."], "caution": "The crystal's structure or ground state is in some doubt; see the notes after the results.", "structure": {"cell": {"a": 4.282, "b": 5.35, "c": 4.291, "beta": 100.34}, "sites": [["Ni", "2a", 0.2112, 0, 0.2105], ["Ni", "2a", 0.2809, 0.7489, 0.7181], ["Rh", "2a", 0.2824, 0.2517, 0.715], ["Ge", "2a", 0.2221, 0.5004, 0.2201]], "relaxed_in": "r²SCAN", "starting_structure": "a calculated one from the Alexandria database"}, "values": {"mean_charges_e": {"Ni": 0.06, "Rh": -0.45, "Ge": 0.32}, "mean_basin_volumes_Å3": {"Ni": 10.6, "Rh": 14.9, "Ge": 12.2}}, "ground_state": {"method": "r²SCAN", "program": "our DFT code", "energy_above_hull_meV_per_atom": 71, "magnetic_order": "antiferromagnetic"}, "notes_on_the_results": {"notes": ["The remaining notes are on the crystal's structure and ground state.", "The crystal's structure is within 0.1 Å of space group C222_1.", "The crystal's relaxation began in space group I-4m2 with 4 atoms in the primitive cell, and didn't keep that symmetry.", "DFT often gives a metal weak moments that the real one lacks, so this one's may not be real.", "Against the structure on which the magnetic orders were first compared, the lowest one's relaxation strains the crystal by up to 1.3% and shifts atoms by up to 0.22 Å."]}, "run_times": {"this_property": ["Our DFT code, r²SCAN single point with Bader charges (16 atoms, 1,200 k-points, spin-polarised): 7.2 min on 16 vCPUs (Intel Xeon)."]}}